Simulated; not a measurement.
{"formula": "Mg2HfZr", "space_group": "P2_1/m", "property": "relaxed structure and formation energy", "method": {"name": "r²SCAN", "program": "dft", "known_error": "On alloys and other crystals with few anions or none in our tests, it missed measured formation enthalpies by 0.05 eV per atom and volumes by 1.5% on average. Its competing phases and elements may have used any of our builds. Put on one zero, their energies agreed within 0.13 meV per atom in nine of ten, but about one magnetic run in fifty ended in another state."}, "notes": ["A learned potential took the relaxation's first steps, and DFT finished it. No distortion of lower symmetry was looked for, except any that an order of spins or orbitals brings, so the crystal may be unstable against one.", "The values with spin–orbit coupling rest on a further run, with no atom moved. All the others leave it out.", "The hull is built from a list of measured and predicted phases of these elements, in the same method. Most of those were relaxed by a learned potential and then loosely by DFT, which in a few left the potential's cell as it was.", "In our tests the cohesive energies of 22 transition metals missed by 0.4 eV per atom on average, and a compound carries its elements' errors in proportion.", "The states at the Fermi level are averaged over about 0.1 eV.", "A label such as Mg1 counts that element's sites, in the structure's order.", "The formation energy is relative to hcp Mg, hcp Hf and ω-Zr (lower in r²SCAN than its usual form)."], "structure": {"cell": {"a": 5.597, "b": 3.202, "c": 10.52, "beta": 100.6}, "sites": [["Mg", "2e", 0.1282, 0.25, 0.1254], ["Mg", "2e", 0.3732, 0.25, 0.8731], ["Hf", "2e", 0.5411, 0.25, 0.3836], ["Zr", "2e", 0.9536, 0.25, 0.6179]], "relaxed_in": "r²SCAN", "before_relaxation": {"source": "a calculated one from the Alexandria database", "space_group": "P2_1/m", "cell": {"a": 5.47, "b": 3.275, "c": 10.488, "beta": 99}, "sites": [["Mg", "2e", 0.1139, 0.25, 0.1253], ["Mg", "2e", 0.3865, 0.25, 0.8734], ["Hf", "2e", 0.5412, 0.25, 0.3835], ["Zr", "2e", 0.9551, 0.25, 0.6181]]}}, "values": {"formation_energy_eV_per_atom": 0.041, "energy_above_hull_meV_per_atom": 57, "cohesive_energy_eV_per_atom": 3.83, "band_gap_eV": 0.0, "states_at_fermi_level_per_eV_per_atom": 0.71, "unenhanced_sommerfeld_coefficient_mJ_per_K2_per_mol_of_atoms": 1.67, "density_g_per_cm3": 5.7, "volume_Å3_per_atom": 23.17, "magnetic_order": "none", "formation_energy_with_spin_orbit_eV_per_atom": 0.04, "band_gap_with_spin_orbit_eV": 0.0, "states_at_fermi_level_with_spin_orbit_per_eV_per_atom": 0.71, "dimensions_of_bonding": 3, "is_polar": false, "nearest_neighbours_Å": {"Hf–Hf": 3.03, "Hf–Zr": 3.05, "Mg–Mg": 3.19}, "neighbours": {"Mg1": "9 Mg at 3.19 to 3.23 Å, 1 Hf at 3.23 Å and 2 Zr at 3.24 Å [anticuboctahedron]", "Mg2": "9 Mg (3 at 3.20, 4 at 3.21 and 2 at 3.23 Å), 1 Zr at 3.22 Å and 2 Hf at 3.25 Å [anticuboctahedron]", "Hf": "4 Hf (2 at 3.03 and 2 at 3.20 Å), 5 Zr (1 at 3.05, 2 at 3.20 and 2 at 3.25 Å) and 3 Mg (1 at 3.23 and 2 at 3.25 Å) [cuboctahedron]", "Zr": "5 Hf (1 at 3.05, 2 at 3.20 and 2 at 3.25 Å), 4 Zr (2 at 3.08 and 2 at 3.20 Å) and 3 Mg (1 at 3.22 and 2 at 3.24 Å) [cuboctahedron]"}, "lowest_mixture_of_other_formulas": [{"formula": "Mg2HfZr2", "space_group": "I4/mmm", "share_of_atoms": 0.625, "formation_energy_eV_per_atom": -0.023, "structure_is_from": "Alexandria"}, {"formula": "MgHf", "space_group": "P4/nmm", "share_of_atoms": 0.25, "formation_energy_eV_per_atom": -0.007, "structure_is_from": "Alexandria"}, {"formula": "Mg", "share_of_atoms": 0.125}], "energy_above_that_mixture_meV_per_atom": 57}, "notes_on_the_results": {"notes": ["Another structure of this formula, one from OQMD in space group P4mm, lies 53 meV per atom below the crystal. That structure has a formation energy of −0.012 eV per atom and 22.7 Å³ per atom, and is listed with 4 atoms in its primitive cell. On its own mesh of k-points, that structure's gap is zero in r²SCAN.", "No lower state came from starting with parallel or opposed spins."]}, "run_times": {"relaxation_and_ground_state": ["The learned potential PET-MAD, first guess at the structure, which DFT may not use (8 atoms): 12 s on 4 vCPUs (Intel Xeon).", "r²SCAN single point, 9 runs (8 atoms): from 13 s (192 k-points, light settings) to 80 s (192 k-points, spin-polarised, light settings) on 4 vCPUs (Intel Xeon), summing to 4.5 min.", "r²SCAN single point, 5 runs: from 5 s (8 atoms, 504 k-points) to 40 s (16 atoms, 108 k-points, spin-polarised, light settings) on 16 vCPUs, summing to 74 s.", "r²SCAN relaxation (8 atoms, 216 k-points, 7 steps): 9 s on 16 vCPUs (AMD EPYC).", "r²SCAN single point with band energies (8 atoms, 216 k-points, bands at 358 k-points): 7 s on 16 vCPUs (AMD EPYC).", "r²SCAN single point with density of states (8 atoms, 120 k-points, 960-point k-mesh for the density of states): 8 s on 16 vCPUs (AMD EPYC).", "r²SCAN+SOC single point with density of states (8 atoms, 120 k-points, 960-point k-mesh for the density of states): 20 s on 16 vCPUs (AMD EPYC).", "Together these used 50 vCPU-minutes."]}}